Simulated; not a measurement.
{"formula": "Lu2O3", "space_group": "Ia-3", "property": "the elastic constants, and the bulk, shear and Young's moduli, in a hybrid", "method": {"name": "small strains in a hybrid, starting from the crystal as relaxed in HSEsol", "program": "dft", "run_in": "HSEsol", "as_run": ["The DFT code strained the relaxed crystal in HSEsol. Its stresses are corrected for a coarse k-mesh by runs of r²SCAN."], "in_general": "The crystal is strained slightly along each independent direction, in the hybrid that relaxed it and its own magnetic order. Each cell's atoms are relaxed on a coarse k-mesh, and r²SCAN's change of stress on a fine one corrects for that, except in a magnetic or correlated insulator, or where a strain nearly closes r²SCAN's gap. The moduli are Hill's means at 0 K. The DFT code relaxes the crystal and each strained cell's atoms, and gives the stresses. Our own scripts combine them and fit the constants."}, "notes": ["The DFT code strained the relaxed crystal in HSEsol. Its stresses are corrected for a coarse k-mesh by runs of r²SCAN."], "structure": {"cell": {"a": 10.305}, "sites": [["Lu", "8a", 0, 0, 0], ["Lu", "24d", 0.2834, 0, 0.25], ["O", "48e", 0.0976, 0.1414, 0.63]], "relaxed_in": "HSEsol", "starting_structure": "a published one from the Crystallography Open Database, whose coordinates are uncertain"}, "values": {"bulk_modulus_in_GPa": 169, "shear_modulus_in_GPa": 77, "Young's_modulus_in_GPa": 201}, "notes_on_the_results": {"notes": ["Elastic constants in GPa (atoms relaxed under strains of about 1%): C₁₁ = 256, C₁₂ = 125, C₄₄ = 86.5.", "A polycrystal, by Hill's mean: bulk modulus 169 GPa, shear modulus 77.2 GPa, Young's modulus 201 GPa, Poisson's ratio 0.30.", "Held at HSEsol's lattice and not its own, and with its atoms relaxed, r²SCAN gives a bulk modulus of 174 GPa and a shear modulus of 75.1 GPa."]}, "run_times": {"this_calculation": ["r²SCAN relaxation in a fixed cell for the elastic constants, 3 runs (40 atoms, 32 k-points, 4 steps): 25 to 33 s each on 16 vCPUs, summing to 91 s.", "HSEsol relaxation in a fixed cell for the elastic constants, 2 runs (40 atoms, 2×2×2 k-mesh): 7.1 min (4 steps) and 8.5 min (5 steps) on 16 vCPUs (AMD EPYC).", "r²SCAN single point for the elastic constants, 2 runs (40 atoms, 2×2×2 k-mesh): 21 s each on 4 vCPUs (AMD EPYC).", "r²SCAN single point for the elastic constants, 2 runs (40 atoms, 32 k-points): 12 s each on 16 vCPUs (AMD EPYC).", "Together these used 4.7 vCPU-hours."]}}